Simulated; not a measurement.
{"formula": "Ho2Mo2C3", "space_group": "C2/m", "property": "electric field gradients and quadrupole couplings", "method": {"name": "r²SCAN", "program": "our DFT code", "known_error": "In our tests on 74 crystals, 83 quadrupole couplings of various elements lay typically 10% from the measured ones, and within 25% four times in five, though small ones can be far off."}, "notes": ["The gradients are for atoms at rest. Vzz is the tensor's principal value of largest size. A coupling is the size of eQVzz/h, for the isotope's tabulated quadrupole moment Q (Stone, IAEA, INDC(NDS)-0833, 2021). A site's number counts its element's sites in the structure's order.", "In our tests on five metals of lanthanides with 4f in the core, each relaxed in both codes, our DFT code's and VASP's gradients at atoms other than the lanthanide and Pt differed by up to a quarter, and small ones and their asymmetries by more.", "Any hyperfine field from the 4f moments of Ho is left out.", "The remaining notes are on the crystal's structure and ground state.", "Ho is calculated as trivalent, with its 4f electrons held in the core, so their moment and levels are left out. Its PAW file is pslibrary's, regenerated with an added f projector that was set by agreement with VASP."], "caution": "Some of these results are doubtful; see the notes after them.", "values": {"sites": {"Ho": {"Vzz_1e21_V_per_m2": null}, "Mo": {"Vzz_1e21_V_per_m2": -8.62, "asymmetry": 0.18, "Vzz_axis": "at 14° to its shortest bond (to C)", "isotope": "95Mo", "quadrupole_coupling_size_MHz": 4.59, "highest_NQR_line_MHz": 1.37}, "C1": {"Vzz_1e21_V_per_m2": -2.16, "asymmetry": 0.45}, "C2": {"Vzz_1e21_V_per_m2": 1.08, "asymmetry": 0.31}}}, "structure": {"cell": {"a": 11.26, "b": 3.376, "c": 5.662, "beta": 107.89}, "sites": [["Ho", "4i", 0.3862, 0, 0.6799], ["Mo", "4i", 0.1499, 0, 0.8743], ["C", "2a", 0, 0, 0], ["C", "4i", 0.2719, 0, 0.2426]], "relaxed_in": "r²SCAN", "starting_structure": "a calculated one from the Materials Project"}, "ground_state": {"method": "r²SCAN", "program": "our DFT code", "energy_above_hull_meV_per_atom": 31, "magnetic_order_without_4f_moments": "none"}, "notes_on_the_results": {"notes": ["In 10²¹ V/m², Vzz comes out as −14.1 (asymmetry 0.24) at Ho. That isn't given as a value, since the 4f electrons are frozen as a round shell, which leaves out their own gradient.", "By Löwdin's projections, Mo's d orbitals hold 5.01 electrons, and dxy + dx²−y² − (dxz + dyz)/2 − dz² is +0.04, with z along the axis of Vzz. These counts move charge from anions to cations, so they compare only between sites with like neighbours, and to about 0.03 electron. A positive imbalance makes Vzz more positive, but uneven p orbitals, which aren't counted, often outweigh it.", "At C1 and C2, a coarser mesh of k-points may change the gradient by up to a quarter, or by 0.04 × 10²¹ V/m² where it is small.", "The remaining notes are on the crystal's structure and ground state.", "The crystal lies 31 meV per atom above another structure of this formula, a measured one (COD 1521828) in space group C2/m too but with its atoms arranged differently."]}, "run_times": {"this_property": ["Our DFT code, r²SCAN single point with electric field gradients, 2 runs (7 atoms): 14 s (1,760 k-points) and 26 s (4,500 k-points) on 16 vCPUs (AMD EPYC).", "Our DFT code, r²SCAN single point (7 atoms, 972 k-points): 11 s on 16 vCPUs (AMD EPYC).", "Together these used 14 vCPU-minutes."]}}